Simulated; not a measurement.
{"formula": "Hg2TcI8", "space_group": "C2/m", "property": "magnetic ground state among collinear orders", "method": {"name": "r²SCAN+rVV10", "program": "dft", "known_error": "On insulators without a U in our tests, it told rightly whether a magnet has a net moment or is an antiferromagnet in 124 of 135, missed measured ordered moments by 0.4 μB on average, and gave an order to 9 of 22 that really have none. Its competing phases and elements may have used any of our builds. Put on one zero, their energies agreed within 0.13 meV per atom in nine of ten, but about one magnetic run in fifty ended in another state."}, "notes": ["The moments are spins alone, and a site's is that within a sphere whose radius is about 0.4 of its atom's shortest bond. That holds only a third to three quarters of a 4d or 5d ion's spin.", "The values with spin–orbit coupling rest on a further run, with no atom moved and the spins started along c. All the others leave it out.", "The ground state's band edges weren't searched for again with spin–orbit coupling, so its gap with that may be too wide. The ground state's two gaps alone don't show whether spin–orbit coupling has inverted the bands.", "Without a U, the gap in r²SCAN+rVV10 of a compound with moments on an open d shell can be several times too narrow.", "With spin–orbit coupling a gap in r²SCAN+rVV10 is usually too narrow, unless the bands are inverted, so it needn't be nearer the real one than the gap without."], "caution": "Some of these results are doubtful; see the notes after them.", "values": {"magnetic_order": "antiferromagnetic", "kind_of_order_is_decided_in_this_method": true, "net_moment_μB_per_formula_unit": 0.0, "site_moments_μB": {"Tc": [2.25, -2.25]}, "with_spin_orbit": {"sizes_of_spin_moments_μB": {"Tc": 2.22}}, "without_it_on_the_same_k_points": {"sizes_of_spin_moments_μB": {"Tc": 2.25}}, "list_of_orders": [{"order": "the ground state's order (spins opposed in all of the Tc–Tc pairs at 7.09 Å, all at 8.07 Å and half at 8.45 Å)", "energy_meV_per_magnetic_atom": -17.1}, {"order": "spins opposed in all of the Tc–Tc pairs at 7.09 Å, none at 8.07 Å and all at 8.45 Å", "energy_meV_per_magnetic_atom": -16.5}, {"order": "spins opposed in all of the Tc–Tc pairs at 7.09 Å, none at 8.07 Å and none at 8.45 Å", "energy_meV_per_magnetic_atom": -13.1}, {"order": "spins opposed in none of the Tc–Tc pairs at 7.09 Å, none at 8.07 Å and all at 8.45 Å", "energy_meV_per_magnetic_atom": -3.8}, {"order": "parallel spins", "energy_meV_per_magnetic_atom": 0}]}, "structure": {"cell": {"a": 14.87, "b": 8.061, "c": 7.083, "beta": 87.19}, "sites": [["Hg", "4i", 0.1713, 0, 0.5379], ["Tc", "2a", 0, 0, 0], ["I", "4i", 0.1689, 0, 0.1458], ["I", "4i", 0.3379, 0, 0.6741], ["I", "8j", 0.0595, 0.2422, 0.755]], "relaxed_in": "r²SCAN+rVV10", "starting_structure": "a calculated one from the Alexandria database"}, "ground_state": {"method": "r²SCAN+rVV10", "program": "dft", "energy_above_hull_meV_per_atom": 47}, "notes_on_the_results": {"notes": ["By their coarse meshes of k-points, the list's energies can be several meV off.", "The crystal's relaxation moved far from the starting structure.", "Spins are opposed in all of the Tc–Tc pairs at 7.08 Å and in all at 8.06 Å. The spins form alternating (111) layers, 5.1 Å apart. With its spins parallel, the net moment is 3.00 μB per formula unit, which counts the spin outside the spheres too.", "This is the lowest state found from 11 collinear starts. The list's distances and energies, per Tc, are from rougher runs with fewer k-points, on the structure relaxed from parallel spins. With the two compared states relaxed and with the full k-points, this state lies 17.2 meV per Tc below parallel spins. The list leaves out further states, from −3.6 up."]}}